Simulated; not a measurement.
{"formula": "Au4GaSn", "space_group": "C2/m", "property": "plasma frequency and Fermi velocity", "method": {"name": "r²SCAN", "program": "The DFT code and BoltzTraP2 26.3.1", "known_error": "In our tests on 28 metals, its plasma frequencies missed the measured ones by 13% in the median and were mostly too high, most of all in the magnets Fe and FeSn, at 1.7 and 2.6 times the measured."}, "notes": ["BoltzTraP2 interpolated the bands from 1276 irreducible k-points. The sums over the Fermi surface are at 300 K, without spin–orbit coupling. The plasma frequency is Drude's, unscreened. All electrons are taken to have one mean free path λ, which isn't calculated. Correlations that make electrons heavier are left out."], "structure": {"cell": {"a": 7.656, "b": 4.655, "c": 7.311, "beta": 113.03}, "sites": [["Au", "4i", 0.2993, 0, 0.3435], ["Au", "4i", 0.3021, 0, 0.907], ["Ga", "2a", 0, 0, 0], ["Sn", "2c", 0, 0, 0.5]], "relaxed_in": "r²SCAN", "starting_structure": "a calculated one from the Alexandria database"}, "values": {"plasma_frequency_eV": 7.53, "rms_fermi_velocity_1e5_m_per_s": 10.7, "resistivity_times_mean_free_path_1e-16_ohm_m2": 9.73, "lowest_plasma_frequency_eV": 6.13, "highest_plasma_frequency_eV": 8.44, "resistivity_times_mean_free_path_along_best_axis_1e-16_ohm_m2": 8.2, "resistivity_times_mean_free_path_along_worst_axis_1e-16_ohm_m2": 13.7}, "ground_state": {"method": "r²SCAN", "program": "dft", "energy_above_hull_meV_per_atom": 67, "magnetic_order": "none"}, "notes_on_the_results": {"notes": ["The plasma frequency is 8.44 eV along b, 7.83 at 3° from the normal to the bc plane and 6.13 at 3° from c, with a root mean square of 7.53. On their own k-mesh, these sums have 0.38 states per eV and atom at the Fermi level.", "The resistivity times λ is 8.20 × 10⁻¹⁶ Ω m² along b, 8.84 normal to the bc plane and 13.7 along c, with a harmonic mean of 9.73."]}, "run_times": {"this_property": ["r²SCAN single point with band energies (6 atoms, 405 k-points, bands at 171 k-points): 39 s on 4 vCPUs (Intel Xeon).", "r²SCAN single point with band energies, 4 runs (6 atoms, 405 k-points): from 11 s (bands at 488 k-points) to 22 s (bands at 1,276 k-points) on 16 vCPUs (Intel Xeon), summing to 57 s.", "BoltzTraP2, band interpolation and Boltzmann transport, 3 runs (6 atoms, 5 bands): from 9 s (171 irreducible k-points) to 16 s (1,276 irreducible k-points) on 4 vCPUs (AMD EPYC), summing to 35 s.", "Together these used 20 vCPU-minutes."]}}